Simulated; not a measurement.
{"formula": "MnSiO3", "space_group": "P2_1/c", "property": "magnetic order and moments", "units": {"net spin moment": "μB per formula unit", "spin moment of Mn": "μB"}, "notes": ["An atom's calculated moment is the spin within a sphere whose radius is about 0.4 of its shortest bond. That isn't what is measured: in an ionic crystal it leaves out part of the ion's spin, a tenth in one test. So no difference from a measured moment is worked out.", "The measured volume is a single paper's, mostly at room temperature, and other papers' can differ from it by 1 or 2%.", "A ground state's magnetic order is among collinear orders.", "A ground state's net spin moment is of the spins alone.", "A ground state's spin moment of Mn is of the spin within an atomic sphere.", "A hybrid's magnetic order is among a few collinear orders from r²SCAN's search.", "The starting structure is a measured one from the Crystallography Open Database, with 40 atoms in the primitive cell.", "The ground states with a U are in r²SCAN+U (U = 1.7 eV on Mn) and PBE+U (U = 3.9 eV on Mn).", "Each ground state has the lowest of a few collinear magnetic orders, which needn't be the real crystal's.", "A method without structure_from relaxed the crystal itself. Its time sums all of its runs on this crystal, with any search of magnetic orders. A method with structure_from starts from that ground state, whose runs its time leaves out, and so does one with relaxed_again_from, which then relaxes the crystal by its own method. Runs on elements and free atoms, which many crystals share, are mostly left out too. Machines differ, so like runs' times can differ severalfold. K-points are counted before symmetry."], "caution": "Some of these results are doubtful; see the notes after them.", "calculated": {"the local density approximation": [{"method": "LDA", "program": "our DFT code", "qualified_as": {"net spin moment": "in its own antiferromagnetic order"}, "values": {"magnetic order": "antiferromagnetic", "net spin moment": 0.0, "spin moment of Mn": 3.91}, "volume_above_measured_percent": -2.4, "vCPU_hours": 4.7, "longest_run": "Our DFT code, LDA single point with band energies (40 atoms, 84 k-points, bands at 67 k-points, spin-polarised): 66 s on 16 vCPUs (AMD EPYC)"}], "GGAs": [{"method": "AM05", "program": "VASP 6.6.1", "qualified_as": {"net spin moment": "in its own antiferromagnetic order"}, "values": {"magnetic order": "antiferromagnetic", "net spin moment": 0.0, "spin moment of Mn": 3.99}, "volume_above_measured_percent": 3.8}, {"method": "BLYP", "program": "our DFT code", "qualified_as": {"net spin moment": "in its own antiferromagnetic order"}, "values": {"magnetic order": "antiferromagnetic", "net spin moment": 0.0, "spin moment of Mn": 3.79}, "volume_above_measured_percent": 34.4, "vCPU_hours": 6.9, "longest_run": "Our DFT code, BLYP relaxation (40 atoms, 72 k-points, spin-polarised, 2 steps): 67 s on 16 vCPUs (Intel Xeon)", "notes_on_the_results": {"notes": ["Its relaxed structure has space group Cmme."]}}, {"method": "PBE", "program": "our DFT code", "qualified_as": {"net spin moment": "in its own antiferromagnetic order"}, "values": {"magnetic order": "antiferromagnetic", "net spin moment": 0.0, "spin moment of Mn": 4.03}, "volume_above_measured_percent": 7.2, "vCPU_hours": 6.7, "longest_run": "Our DFT code, PBE single point (80 atoms, 24 k-points, spin-polarised, light settings): 1.9 min on 16 vCPUs (Intel Xeon)"}, {"method": "PBEsol", "program": "our DFT code", "qualified_as": {"net spin moment": "in its own antiferromagnetic order"}, "values": {"magnetic order": "antiferromagnetic", "net spin moment": 0.0, "spin moment of Mn": 4.01}, "volume_above_measured_percent": 1.5, "vCPU_hours": 5.8, "longest_run": "Our DFT code, PBEsol single point with band energies (40 atoms, 84 k-points, bands at 81 k-points, spin-polarised): 77 s on 16 vCPUs (AMD EPYC)"}, {"method": "revPBE", "program": "our DFT code", "qualified_as": {"net spin moment": "in its own antiferromagnetic order"}, "values": {"magnetic order": "antiferromagnetic", "net spin moment": 0.0, "spin moment of Mn": 3.85}, "volume_above_measured_percent": 34.9, "vCPU_hours": 6.9, "longest_run": "Our DFT code, revPBE relaxation (40 atoms, 20 k-points, spin-polarised, 7 steps): 2.0 min on 16 vCPUs (Intel Xeon)", "notes_on_the_results": {"notes": ["Its relaxed structure has space group Cmme."]}}, {"method": "RPBE", "program": "our DFT code", "qualified_as": {"net spin moment": "in its own antiferromagnetic order"}, "values": {"magnetic order": "antiferromagnetic", "net spin moment": 0.0, "spin moment of Mn": 3.86}, "volume_above_measured_percent": 35.8, "vCPU_hours": 6.9, "longest_run": "Our DFT code, RPBE relaxation (40 atoms, 84 k-points, spin-polarised, 2 steps): 2.1 min on 16 vCPUs (Intel Xeon)", "notes_on_the_results": {"notes": ["Its relaxed structure has space group Cmme."]}}], "GGAs with dispersion forces": [{"method": "BEEF-vdW", "program": "VASP 6.6.1", "qualified_as": {"net spin moment": "in its own antiferromagnetic order"}, "values": {"magnetic order": "antiferromagnetic", "net spin moment": 0.0, "spin moment of Mn": 4.14}, "volume_above_measured_percent": 7.2}, {"method": "optB86b-vdW", "program": "VASP 6.6.1", "qualified_as": {"net spin moment": "in its own antiferromagnetic order"}, "values": {"magnetic order": "antiferromagnetic", "net spin moment": 0.0, "spin moment of Mn": 4.07}, "volume_above_measured_percent": 2.0}, {"method": "optB88-vdW", "program": "VASP 6.6.1", "qualified_as": {"net spin moment": "in its own antiferromagnetic order"}, "values": {"magnetic order": "antiferromagnetic", "net spin moment": 0.0, "spin moment of Mn": 4.08}, "volume_above_measured_percent": 2.9}, {"method": "PBE+D3", "program": "our DFT code", "qualified_as": {"net spin moment": "in its own antiferromagnetic order"}, "caution": "Some of these results are doubtful; see the notes after them.", "values": {"magnetic order": "antiferromagnetic", "net spin moment": 0.0, "spin moment of Mn": 4.06}, "volume_above_measured_percent": 1.9, "vCPU_hours": 5.6, "longest_run": "Our DFT code, PBE+D3 single point with band energies (40 atoms, 84 k-points, bands at 81 k-points, spin-polarised): 1.9 min on 16 vCPUs (Intel Xeon)"}, {"method": "rev-vdW-DF2", "program": "VASP 6.6.1", "qualified_as": {"net spin moment": "in its own antiferromagnetic order"}, "values": {"magnetic order": "antiferromagnetic", "net spin moment": 0.0, "spin moment of Mn": 4.06}, "volume_above_measured_percent": 2.5}, {"method": "revPBE+D3", "program": "our DFT code", "qualified_as": {"net spin moment": "in its own antiferromagnetic order"}, "caution": "Some of these results are doubtful; see the notes after them.", "values": {"magnetic order": "antiferromagnetic", "net spin moment": 0.0, "spin moment of Mn": 4.09}, "volume_above_measured_percent": -2.0, "vCPU_hours": 5.1, "longest_run": "Our DFT code, revPBE+D3 single point (40 atoms, 90 k-points, spin-polarised): 61 s on 16 vCPUs (Intel Xeon)"}, {"method": "rVV10", "program": "VASP 6.6.1", "qualified_as": {"net spin moment": "in its own antiferromagnetic order"}, "values": {"magnetic order": "antiferromagnetic", "net spin moment": 0.0, "spin moment of Mn": 4.06}, "volume_above_measured_percent": 4.2}, {"method": "vdW-DF-cx", "program": "VASP 6.6.1", "qualified_as": {"net spin moment": "in its own antiferromagnetic order"}, "values": {"magnetic order": "antiferromagnetic", "net spin moment": 0.0, "spin moment of Mn": 4.07}, "volume_above_measured_percent": 1.2}, {"method": "vdW-DF2", "program": "VASP 6.6.1", "qualified_as": {"net spin moment": "in its own antiferromagnetic order"}, "values": {"magnetic order": "antiferromagnetic", "net spin moment": 0.0, "spin moment of Mn": 4.08}, "volume_above_measured_percent": 9.5}, {"method": "vdW-DF3-opt2", "program": "VASP 6.6.1", "qualified_as": {"net spin moment": "in its own antiferromagnetic order"}, "values": {"magnetic order": "antiferromagnetic", "net spin moment": 0.0, "spin moment of Mn": 4.05}, "volume_above_measured_percent": 1.9}], "meta-GGAs": [{"method": "LAK", "program": "VASP 6.6.1", "qualified_as": {"net spin moment": "in its own antiferromagnetic order"}, "values": {"magnetic order": "antiferromagnetic", "net spin moment": 0.0, "spin moment of Mn": 4.23}, "volume_above_measured_percent": 2.9}, {"method": "MS2", "program": "VASP 6.6.1", "qualified_as": {"net spin moment": "in its own antiferromagnetic order"}, "values": {"magnetic order": "antiferromagnetic", "net spin moment": 0.0, "spin moment of Mn": 4.14}, "volume_above_measured_percent": 1.4}, {"method": "revTPSS", "program": "VASP 6.6.1", "qualified_as": {"net spin moment": "in its own antiferromagnetic order"}, "values": {"magnetic order": "antiferromagnetic", "net spin moment": 0.0, "spin moment of Mn": 4.11}, "volume_above_measured_percent": 2.3}, {"method": "r²SCAN", "program": "our DFT code", "qualified_as": {"net spin moment": "in its own antiferromagnetic order"}, "values": {"magnetic order": "antiferromagnetic", "net spin moment": 0.0, "spin moment of Mn": 4.19}, "volume_above_measured_percent": 1.6, "vCPU_hours": 8.1, "H100_GPU_hours": 0.0041, "longest_run": "Our DFT code, r²SCAN single point (40 atoms, 84 k-points, spin-polarised): 5.0 min on 4 vCPUs (Intel Xeon Platinum 8488C)"}, {"method": "r²SCAN", "program": "VASP 6.6.1", "qualified_as": {"net spin moment": "in its own antiferromagnetic order"}, "values": {"magnetic order": "antiferromagnetic", "net spin moment": 0.0, "spin moment of Mn": 4.19}, "volume_above_measured_percent": 1.1}, {"method": "r²SCAN+D3", "program": "our DFT code", "qualified_as": {"net spin moment": "in its own antiferromagnetic order"}, "caution": "Some of these results are doubtful; see the notes after them.", "values": {"magnetic order": "antiferromagnetic", "net spin moment": 0.0, "spin moment of Mn": 4.17}, "volume_above_measured_percent": -1.0, "vCPU_hours": 6.2, "longest_run": "Our DFT code, r²SCAN+D3 single point with band energies (40 atoms, 84 k-points, bands at 67 k-points, spin-polarised): 1.9 min on 16 vCPUs (AMD EPYC)"}, {"method": "r²SCAN+D4", "program": "our DFT code", "qualified_as": {"net spin moment": "in its own antiferromagnetic order"}, "values": {"magnetic order": "antiferromagnetic", "net spin moment": 0.0, "spin moment of Mn": 4.17}, "volume_above_measured_percent": -0.5, "vCPU_hours": 6.2, "longest_run": "Our DFT code, r²SCAN+D4 single point with band energies (40 atoms, 84 k-points, bands at 67 k-points, spin-polarised): 3.0 min on 16 vCPUs (AMD EPYC)"}, {"method": "r²SCAN+rVV10", "program": "our DFT code", "qualified_as": {"net spin moment": "in its own antiferromagnetic order"}, "values": {"magnetic order": "antiferromagnetic", "net spin moment": 0.0, "spin moment of Mn": 4.17}, "volume_above_measured_percent": -1.0, "vCPU_hours": 6.1, "longest_run": "Our DFT code, r²SCAN+rVV10 single point with band energies (40 atoms, 84 k-points, bands at 17 k-points, spin-polarised): 2.2 min on 16 vCPUs (Intel Xeon)"}, {"method": "SCAN", "program": "VASP 6.6.1", "qualified_as": {"net spin moment": "in its own antiferromagnetic order"}, "values": {"magnetic order": "antiferromagnetic", "net spin moment": 0.0, "spin moment of Mn": 4.18}, "volume_above_measured_percent": 0.8}], "functionals with a Hubbard U": [{"method": "PBE+U", "program": "our DFT code", "qualified_as": {"net spin moment": "in its own antiferromagnetic order"}, "values": {"magnetic order": "antiferromagnetic", "net spin moment": 0.0, "spin moment of Mn": 4.25}, "volume_above_measured_percent": 6.7, "vCPU_hours": 7.1, "longest_run": "Our DFT code, PBE+U single point with band energies (40 atoms, 84 k-points, bands at 81 k-points, spin-polarised): 1.8 min on 16 vCPUs (AMD EPYC)"}, {"method": "r²SCAN+U", "program": "our DFT code", "qualified_as": {"net spin moment": "in its own antiferromagnetic order"}, "values": {"magnetic order": "antiferromagnetic", "net spin moment": 0.0, "spin moment of Mn": 4.23}, "volume_above_measured_percent": 1.0, "vCPU_hours": 5.5, "H100_GPU_hours": 0.0013, "longest_run": "Our DFT code, r²SCAN+U single point with band energies (40 atoms, 84 k-points, bands at 21 k-points, spin-polarised): 7.5 min on 4 vCPUs (Intel Xeon Platinum 8259CL)"}], "hybrid functionals": [{"method": "B3LYP", "program": "our DFT code", "qualified_as": {"net spin moment": "in its own antiferromagnetic order"}, "values": {"magnetic order": "antiferromagnetic", "net spin moment": 0.0, "spin moment of Mn": 4.21}, "volume_above_measured_percent": 6.7, "vCPU_hours": 18, "H100_GPU_hours": 0.0041, "longest_run": "Our DFT code, B3LYP relaxation (40 atoms, 12 k-points, spin-polarised, 8 steps): 14 min on 16 vCPUs (Intel Xeon)"}, {"method": "HSE06", "program": "our DFT code", "qualified_as": {"net spin moment": "in its own antiferromagnetic order"}, "values": {"magnetic order": "antiferromagnetic", "net spin moment": 0.0, "spin moment of Mn": 4.24}, "volume_above_measured_percent": 3.1, "vCPU_hours": 15, "H100_GPU_hours": 0.0041, "longest_run": "Our DFT code, HSE06 single point (40 atoms, 12 k-points, spin-polarised): 8.7 min on 16 vCPUs (Intel Xeon)"}, {"method": "HSE06+D3", "program": "our DFT code", "qualified_as": {"net spin moment": "in its own antiferromagnetic order"}, "caution": "Some of these results are doubtful; see the notes after them.", "values": {"magnetic order": "antiferromagnetic", "net spin moment": 0.0, "spin moment of Mn": 4.2}, "volume_above_measured_percent": -2.2, "vCPU_hours": 13, "longest_run": "Our DFT code, HSE06+D3 single point (40 atoms, 12 k-points, spin-polarised): 5.6 min on 16 vCPUs (AMD EPYC)"}, {"method": "HSEsol", "program": "our DFT code", "qualified_as": {"net spin moment": "in its own antiferromagnetic order"}, "values": {"magnetic order": "antiferromagnetic", "net spin moment": 0.0, "spin moment of Mn": 4.21}, "volume_above_measured_percent": -0.2, "vCPU_hours": 29, "H100_GPU_hours": 0.0041, "longest_run": "Our DFT code, HSEsol relaxation (40 atoms, 12 k-points, spin-polarised, 9 steps): 33 min on 16 vCPUs (AMD EPYC)"}, {"method": "PBE0", "program": "our DFT code", "qualified_as": {"net spin moment": "in its own antiferromagnetic order"}, "values": {"magnetic order": "antiferromagnetic", "net spin moment": 0.0, "spin moment of Mn": 4.24}, "volume_above_measured_percent": 2.9, "vCPU_hours": 17, "H100_GPU_hours": 0.0041, "longest_run": "Our DFT code, PBE0 relaxation (40 atoms, 12 k-points, spin-polarised, 6 steps): 8.1 min on 16 vCPUs (AMD EPYC)"}, {"method": "r²SCAN0", "program": "our DFT code", "qualified_as": {"net spin moment": "in its own antiferromagnetic order"}, "values": {"magnetic order": "antiferromagnetic", "net spin moment": 0.0, "spin moment of Mn": 4.26}, "volume_above_measured_percent": -0.5, "vCPU_hours": 16, "H100_GPU_hours": 0.0041, "longest_run": "Our DFT code, r²SCAN0 single point (40 atoms, 12 k-points, spin-polarised): 7.9 min on 16 vCPUs (AMD EPYC)"}, {"method": "r²SCANh", "program": "our DFT code", "qualified_as": {"net spin moment": "in its own antiferromagnetic order"}, "values": {"magnetic order": "antiferromagnetic", "net spin moment": 0.0, "spin moment of Mn": 4.22}, "volume_above_measured_percent": 0.5, "vCPU_hours": 15, "H100_GPU_hours": 0.0041, "longest_run": "Our DFT code, r²SCANh single point (40 atoms, 12 k-points, spin-polarised): 5.8 min on 16 vCPUs (AMD EPYC)"}]}, "without_a_value": [{"methods": ["OFR2 in VASP"], "why": "Our set-up doesn't run it."}], "notes_on_the_results": {"notes_on_several_methods": [{"methods": ["LDA", "AM05", "PBE", "PBEsol", "optB86b-vdW", "optB88-vdW", "PBE+D3", "rev-vdW-DF2", "revPBE+D3", "rVV10", "vdW-DF-cx", "vdW-DF2", "vdW-DF3-opt2", "MS2", "revTPSS", "B3LYP"], "note": "Its relaxed structure has space group C2/c."}, {"methods": ["BEEF-vdW", "r²SCAN in our DFT code", "HSE06", "HSEsol", "PBE0"], "note": "Its relaxed structure has space group C2/c, to within 0.1 Å."}, {"methods": ["PBE+D3", "revPBE+D3", "r²SCAN+D3", "HSE06+D3"], "note": "D3's coefficients change steeply with this crystal's size, which may have given it a false cell, energy, modulus or magnetic order."}]}}